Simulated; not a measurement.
{"formula": "BaMgBiF", "space_group": "P4/nmm", "property": "point defect", "of": {"defect": "F vacancy"}, "method": {"name": "HSE06 supercell at one k-point, with the atoms held where r²SCAN+rVV10 left them after a search in PBEsol, and corrected for its size", "program": "VASP 6.6.1, with our DFT code for the band gap and the permittivities, and pydefect 0.10.1 for the correction", "known_error": "Seven anion vacancies' levels were 0.5 eV from measured ones on average."}, "notes": ["Charges from +1 to −1 were calculated, in a supercell of 48 atoms whose images lie 10.4 Å apart. There, at one mean-value k-point, away from Γ, VASP relaxed five defect structures with PBEsol, and then, with r²SCAN+rVV10, the best at each charge that the defect held. A relaxation stops, often at its first step in the second functional, once it is predicted to gain under 4 meV more in the first or 8 meV in the second, and that gain is counted. One that runs out of steps may have up to 50 meV left. The size correction (after Kumagai and Oba) uses a static permittivity of 14.4 to 15.7 by axis.", "The remaining notes are on the crystal's structure and ground state.", "Without spin–orbit coupling, the gap in r²SCAN+rVV10 of a compound of Pb, Bi or Po can be far wider than the real one, as it is in PbTe and Bi₂Te₃.", "With spin–orbit coupling a gap in r²SCAN+rVV10 is usually too narrow, so it needn't be nearer the real one than the gap without."], "structure": {"origin_choice": 2, "cell": {"a": 4.656, "c": 9.748}, "sites": [["Ba", "2c", 0.25, 0.25, 0.3655], ["Mg", "2a", 0.75, 0.25, 0], ["Bi", "2c", 0.25, 0.25, 0.8156], ["F", "2b", 0.75, 0.25, 0.5]], "relaxed_in": "r²SCAN+rVV10", "starting_structure": "a calculated one, made by putting other elements into a structure from the Materials Project or the Crystallography Open Database and relaxing it with the learned potential PET-OMat"}, "values": {"host_band_gap_eV": 1.5, "stable_charges": [1, 0], "transition_levels": [{"charges": "+1/0", "above_valence_band_eV": 1.1, "below_conduction_band_eV": 0.4}]}, "ground_state": {"method": "r²SCAN+rVV10", "program": "our DFT code", "energy_above_hull_meV_per_atom": 0, "magnetic_order": "none"}, "notes_on_the_results": {"notes": ["VASP then ran HSE06 on two of the defect's structures and on the perfect cell, with the atoms held. Those are the states that were stable in r²SCAN or might become so, and the hybrid hasn't tested any other charge. The valence-band top is the perfect cell's highest level, moved by r²SCAN's step from its k-point to the true top, and the gap of 1.5 eV is HSE06's by our DFT code. These values leave out spin–orbit coupling, which narrows the ground state's gap by 0.56 eV.", "As the Fermi level rises through the gap, the defect's charge goes from +1 to 0. (+1/0) lies 1.10 eV above the valence-band top and 0.40 eV below the conduction-band bottom. No negative state was found to be stable in the gap.", "Counting from the valence-band top, the study from r²SCAN+rVV10's energies, in the same gap, has (+1/0) at 1.01 eV.", "At a charge of +1, its 4 nearest Ba (at first 2.67 Å away) move about 0.2 Å outwards. At a charge of 0, with one unpaired electron and 82% of the atoms' spin on four Ba, its 4 nearest Ba (at first 2.67 Å away) move about 0.05 Å outwards."]}, "run_times": {"this_property": ["Our DFT code, r²SCAN single point, 2 runs (8 atoms): 9 s (75 k-points) and 16 s (192 k-points) on 4 vCPUs (AMD EPYC).", "Our DFT code, r²SCAN single point with band energies, 2 runs (8 atoms, 75 k-points): 7 s (bands at 3 k-points) and 25 s (bands at 58 k-points) on 4 vCPUs (AMD EPYC).", "Our DFT code, HSE06 single point (8 atoms, 64 k-points): 24 s on 16 vCPUs (AMD EPYC).", "Our DFT code, r²SCAN single point with band energies (8 atoms, 147 k-points, bands at 4 k-points): 11 s on 4 vCPUs (AMD EPYC).", "Our DFT code, r²SCAN DFPT Γ-point phonons, permittivity and Born charges with their ground state (8 atoms, 100 k-points, 500-point k-mesh for the density and further k-points of its own for the field's response): 59 s on 16 vCPUs (AMD EPYC).", "pydefect, finite-size charge corrections, 5 runs: 2 s each on 4 vCPUs, summing to 10 s.", "Its runs, timed or not, include those on the perfect crystal, and the semilocal search for the defect's structures."]}}